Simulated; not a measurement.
{"formula": "Mg4Ta2O9", "space_group": "P-3c1", "property": "an insulator's gap by GW with its levels iterated, and r²SCAN's screening held", "method": {"name": "evGW₀, starting from the crystal as relaxed in r²SCAN", "program": "VASP 6.6.1; our DFT code", "as_run": ["evGW₀, by VASP on top of our DFT code's G₀W₀, on the structure that r²SCAN relaxed in our DFT code, without spin–orbit coupling or phonons. The levels in G are iterated, while the orbitals and the screening stay r²SCAN's."], "by_quantity": ["band gap, least direct gap: evGW₀"], "in_general": "The quasiparticle levels are put back into the Green's function until they reproduce themselves, while the orbitals and the screening stay r²SCAN's. That suits s and p semiconductors, and fails where r²SCAN's bands are poor. Spin–orbit coupling and phonons are left out. On nine simple solids it missed measured gaps, with phonons' effect removed, by 0.1 eV on average and 0.4 at worst. Our DFT code calculates the first step and VASP the further cycles. Our own scripts extrapolate the first step in plane waves and k-points, add the cycles' change, and interpolate onto denser bands."}, "notes": ["evGW₀, by VASP on top of our DFT code's G₀W₀, on the structure that r²SCAN relaxed in our DFT code, without spin–orbit coupling or phonons. The levels in G are iterated, while the orbitals and the screening stay r²SCAN's.", "Spin–orbit coupling on Ta can narrow the gap by tenths of an eV or more where its p or d states form a band edge, above all a degenerate one."], "caution": "Some of these results are doubtful; see the notes after them.", "values": {"band_gap_by_evGW₀_in_eV": 7.3, "least_direct_gap_by_evGW₀_in_eV": 7.3}, "structure": {"cell": {"a": 5.155, "c": 14.029}, "sites": [["Mg", "4d", "1/3", "2/3", 0.0162], ["Mg", "4d", "1/3", "2/3", 0.3094], ["Ta", "4c", 0, 0, 0.1427], ["O", "6f", 0.2885, 0, 0.25], ["O", "12g", 0.0287, 0.3467, 0.9153]], "relaxed_in": "r²SCAN", "starting_structure": "a measured one from the Crystallography Open Database"}, "notes_on_the_results": {"notes": ["Band gap by evGW₀: 7.30 eV, direct, at Γ. Other k-points, in another valley or along a flat band, lie so near an edge in energy that whether the gap is direct is too close to tell.", "Between the two edge states r²SCAN gives a gap of 4.85 eV, one step of GW from it gives 6.94 and evGW₀ gives 7.30.", "One step keeps only the share Z of the correction, 0.79 at the top and 0.83 at the bottom, and iterating the levels restores part of the rest.", "Convergence: the first step is our DFT code's, extrapolated in its k-mesh and basis, with a remainder that is fitted to higher cutoffs in small cells. What the cycles add to it is VASP's, on 9 k-points with the screening cut off at 100 eV. The numerical error is about ±0.10 eV, its largest part from the first step's extrapolations."], "on_the_method": {"caveats": ["The numerical error is about ±0.10 eV, its largest part from the first step's extrapolations."], "uncertainty_of_the_calculation": {"band gap": "0.1 eV"}}}, "run_times": {"this_calculation": ["Our DFT code, G₀W₀@r²SCAN quasiparticle energies with their ground state, 3 runs (30 atoms): from 93 s (4 k-points, 853 bands, 100 eV screening cutoff) to 3.0 min (9 k-points, 853 bands, 100 eV screening cutoff) on 4 vCPUs (AMD EPYC), summing to 7.5 min.", "Our DFT code, G₀W₀@r²SCAN quasiparticle energies with their ground state, 2 runs (30 atoms): 5.7 min (4 k-points, 1,702 bands, 165 eV screening cutoff) and 10 min (24 k-points, 853 bands, 100 eV screening cutoff) on 16 vCPUs.", "Our DFT code, G₀W₀@r²SCAN quasiparticle energies with their ground state (30 atoms, 4 k-points, 3,222 bands, 260 eV screening cutoff): 6.6 min on 60 vCPUs (AMD EPYC).", "Our DFT code, r²SCAN single point with band energies (30 atoms, 36 k-points, bands at 4 k-points): 7 s on 4 vCPUs (AMD EPYC)."]}}